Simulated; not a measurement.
{"formula": "CuPtPS2", "space_group": "Cmc2_1", "property": "infrared spectrum", "method": {"name": "r²SCAN, from the harmonic vibrations at Γ and the Born charges", "program": "dft", "known_error": "In our tests of r²SCAN on 200 measured infrared and Raman lines of 41 crystals, half of the frequencies were within 1.6% and nine in ten within 7%, soft ones worst, but no intensity was compared with a measurement."}, "notes": ["By symmetry, the optical modes are 5A2, seen in Raman spectra alone; and 9A1 + 4B1 + 9B2, seen in both Raman and infrared spectra.", "Only a few kinds of bond are examined in naming a mode's motion, so it may also stretch others.", "The lines are at their harmonic, transverse frequencies. Stability away from Γ wasn't calculated. Intensities are areas, averaged over directions and for a mole of the formula as it's written. A relative one has the largest as 100, and is null where symmetry forbids the line. Brackets give the direction of the field that is absorbed. Only the main shares of the kinetic energy are given.", "The values leave out spin–orbit coupling.", "The remaining notes are on the crystal's structure and ground state.", "r²SCAN puts Cu's and Ag's filled d levels too high, so such a compound's gap is typically 0.6 to 1.1 eV too narrow, and can close."], "caution": "Some of these results are doubtful; see the notes after them.", "values": {"infrared_active_lines": 22, "strongest_line_cm-1": null}, "structure": {"cell": {"a": 3.684, "b": 15.705, "c": 5.734}, "sites": [["Cu", "4a", 0, 0.0501, 0], ["Pt", "4a", 0, 0.3177, 0.017], ["P", "4a", 0, 0.2685, 0.4093], ["S", "4a", 0, 0.0846, 0.621], ["S", "4a", 0, 0.3784, 0.628]], "relaxed_in": "r²SCAN", "starting_structure": "a calculated one, made by putting other elements into a structure from the Materials Project or the Crystallography Open Database and relaxing it with the learned potential PET-OMat"}, "ground_state": {"method": "r²SCAN", "program": "dft", "energy_above_hull_meV_per_atom": 0, "magnetic_order": "none"}, "notes_on_the_results": {"notes": ["In r²SCAN the gap is only 0.13 eV, under the 0.3 eV that we ask of an infrared spectrum. So the spectrum's numbers are only as calculated, and none but the number of lines counts as a value.", "The second strongest line, at 377 cm⁻¹, is 88% as strong as the strongest, so a small error could make them change places.", "The Born charges, as means over directions and each element's atoms, are 0.37 for Cu, −1.54 for Pt, 2.65 for P and −0.74 for S. A line's dipole needn't follow from the mean Born charges, since their principal values run from 0.11 to 0.64 for Cu, from −2.26 to −0.55 for Pt, from 1.89 to 3.58 for P and from −2.04 to 0.62 for S."]}, "run_times": {"this_property": ["r²SCAN DFPT Γ-point phonons, permittivity and Born charges with their ground state (10 atoms, 240 k-points, 1,080-point k-mesh for the density and further k-points of its own for the field's response): 2.1 min on 16 vCPUs (AMD EPYC)."]}}